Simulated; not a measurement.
{"formula": "Ca3Tl2Pb", "space_group": "Cmmm", "property": "plasma frequency and Fermi velocity", "method": {"name": "r²SCAN", "program": "The DFT code and BoltzTraP2 26.3.1", "known_error": "In our tests on 28 metals, its plasma frequencies missed the measured ones by 13% in the median and were mostly too high, most of all in the magnets Fe and FeSn, at 1.7 and 2.6 times the measured."}, "notes": ["BoltzTraP2 interpolated the bands from 3553 irreducible k-points. The sums over the Fermi surface are at 300 K, without spin–orbit coupling. The plasma frequency is Drude's, unscreened. All electrons are taken to have one mean free path λ, which isn't calculated. Correlations that make electrons heavier are left out."], "values": {"plasma_frequency_eV": 5.29, "rms_fermi_velocity_1e5_m_per_s": 8.21, "resistivity_times_mean_free_path_1e-16_ohm_m2": 15.5, "lowest_plasma_frequency_eV": 4.71, "highest_plasma_frequency_eV": 6.23, "resistivity_times_mean_free_path_along_best_axis_1e-16_ohm_m2": 12.7, "resistivity_times_mean_free_path_along_worst_axis_1e-16_ohm_m2": 17.5}, "structure": {"cell": {"a": 5.535, "b": 16.753, "c": 3.772}, "sites": [["Ca", "2a", 0, 0, 0], ["Ca", "4i", 0, 0.3349, 0], ["Tl", "4j", 0, 0.1735, 0.5], ["Pb", "2c", 0.5, 0, 0.5]], "relaxed_in": "r²SCAN", "starting_structure": "a calculated one from the Alexandria database"}, "ground_state": {"method": "r²SCAN", "program": "dft", "energy_above_hull_meV_per_atom": 4, "magnetic_order": "none"}, "notes_on_the_results": {"notes": ["The plasma frequency is 6.23 eV along c, 4.78 along a and 4.71 along b, with a root mean square of 5.29. On their own k-mesh, these sums have 0.46 states per eV and atom at the Fermi level.", "The resistivity times λ is 12.7 × 10⁻¹⁶ Ω m² along c, 17.3 along b and 17.5 along a, with a harmonic mean of 15.5."]}, "run_times": {"this_property": ["r²SCAN single point with band energies (6 atoms, 280 k-points, bands at 85 k-points): 17 s on 4 vCPUs (Intel Xeon).", "r²SCAN single point with band energies, 8 runs (6 atoms, 280 k-points): from 6 s (bands at 204 k-points) to 37 s (bands at 3,553 k-points) on 16 vCPUs, summing to 99 s.", "BoltzTraP2, band interpolation and Boltzmann transport, 4 runs (6 atoms, 5 bands): from 10 s (204 irreducible k-points) to 18 s (1,356 irreducible k-points) on 4 vCPUs (AMD EPYC), summing to 50 s.", "BoltzTraP2, band interpolation and Boltzmann transport (6 atoms, 5 bands, 3,553 irreducible k-points): 51 s on 32 vCPUs (AMD EPYC).", "Together these used 58 vCPU-minutes."]}}